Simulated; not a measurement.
{"formula": "CsMnInCl4", "space_group": "P2_1/m", "property": "band gap", "method": {"name": "HSE06, without phonons or spin–orbit coupling", "program": "dft", "known_error": "We have no test on such magnets, and in our tests on 44 magnetic insulators of 3d metals HSE06 missed the measured gap by 0.7 eV on average."}, "notes": ["HSE06's band edges were sought on its k-mesh, at points where the ground state's bands lie at or near their edges, and where its own levels pointed to a narrower gap. So a place that symmetry doesn't fix is usually taken from those bands, and is only rough.", "Excitations within a partly filled d shell can absorb light far below this gap.", "HSE06 with spin–orbit coupling isn't set up here for magnets.", "Spin–orbit coupling, which is left out, may change this gap.", "Coordinates of k are in the reciprocal axes of the conventional cell.", "The remaining notes are on the crystal's structure and ground state.", "r²SCAN+U+rVV10 can choose the wrong magnetic order, or give one to a crystal that really has none."], "structure": {"cell": {"a": 6.304, "b": 7.202, "c": 9.584, "beta": 101.15}, "sites": [["Cs", "2e", 0.2404, 0.25, 0.0909], ["Mn", "2e", 0.3995, 0.25, 0.7034], ["In", "2e", 0.847, 0.25, 0.4793], ["Cl", "2e", 0.3755, 0.25, 0.4524], ["Cl", "2e", 0.7447, 0.25, 0.8452], ["Cl", "4f", 0.2269, 0.5168, 0.773]], "relaxed_in": "r²SCAN+U+rVV10 (U = 1.7 eV on Mn)", "starting_structure": "a calculated one from the Alexandria database"}, "values": {"band_gap_eV": 3.6, "gap_type": "direct", "valence_top_at": "near k = (0.5, 0.23, −0.5)", "conduction_bottom_at": "near k = (0.5, 0.23, −0.5)", "least_direct_gap_eV": 3.6, "band_gap_with_spin_orbit_eV": null, "sizes_of_the_largest_moments_within_atomic_spheres_μB": {"Mn": 4.3}}, "ground_state": {"method": "r²SCAN+U+rVV10", "program": "dft", "energy_above_hull_meV_per_atom": 65, "band_gap_eV": 3.1, "magnetic_order": "antiferromagnetic"}, "notes_on_the_results": {"notes": ["The valence bands are as high at the zone-boundary point k = (0.5, 0.5, −0.5), to within 0.01 eV."]}, "run_times": {"this_property": ["HSE06 single point with band energies (14 atoms, 12 k-points, bands at 7 k-points, spin-polarised): 27 s on 16 vCPUs (AMD EPYC).", "PBEsol+U single point (14 atoms, 6 k-points, spin-polarised): 7 s on 4 vCPUs (Intel Xeon).", "HSE06 single point (14 atoms, 12 k-points, spin-polarised): 34 s on 16 vCPUs (Intel Xeon).", "Together these used 17 vCPU-minutes."]}}